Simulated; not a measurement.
{"formula": "Pd5AuSn4", "space_group": "Immm", "property": "relaxed structure and formation energy", "method": {"name": "r²SCAN", "program": "dft", "known_error": "On alloys and other crystals with few anions or none in our tests, it missed measured formation enthalpies by 0.05 eV per atom and volumes by 1.5% on average. Its competing phases and elements may have used any of our builds. Put on one zero, their energies agreed within 0.13 meV per atom in nine of ten, but about one magnetic run in fifty ended in another state."}, "notes": ["A learned potential took the relaxation's first steps, and DFT finished it. No distortion of lower symmetry was looked for, except any that an order of spins or orbitals brings, so the crystal may be unstable against one.", "The values with spin–orbit coupling rest on a further run, with no atom moved. All the others leave it out.", "The hull is built from a list of measured and predicted phases of these elements, in the same method. Most of those were relaxed by a learned potential and then loosely by DFT, which in a few left the potential's cell as it was.", "In our tests the cohesive energies of 22 transition metals missed by 0.4 eV per atom on average, and a compound carries its elements' errors in proportion.", "The states at the Fermi level are averaged over about 0.1 eV.", "A label such as Pd1 counts that element's sites, in the structure's order.", "The formation energy is relative to fcc Pd (ferromagnetic in r²SCAN, unlike the real metal; the moments lower that metal by about 10 meV per Pd atom), fcc Au and grey Sn.", "Our list of phases has no other structure of this formula, so none was compared.", "r²SCAN puts grey tin, the reference for Sn, about 0.1 eV per atom too far below white tin, the metal (against the real difference in Mehl et al., arXiv:2010.07168). So a metal's formation energy can be about 0.1 eV too high for each Sn atom, as our fit to measured intermetallics also finds, with a wide scatter. That changes its energy above the hull only where elemental Sn is a competing phase."], "values": {"formation_energy_eV_per_atom": -0.371, "energy_above_hull_meV_per_atom": 90, "cohesive_energy_eV_per_atom": 4.07, "band_gap_eV": 0.0, "states_at_fermi_level_per_eV_per_atom": 0.37, "unenhanced_sommerfeld_coefficient_mJ_per_K2_per_mol_of_atoms": 0.86, "density_g_per_cm3": 10.4, "volume_Å3_per_atom": 19.22, "magnetic_order": "none", "formation_energy_with_spin_orbit_eV_per_atom": -0.364, "band_gap_with_spin_orbit_eV": 0.0, "states_at_fermi_level_with_spin_orbit_per_eV_per_atom": 0.37, "dimensions_of_bonding": 3, "is_polar": false, "nearest_neighbours_Å": {"Pd–Sn": 2.7, "Au–Sn": 2.83}, "neighbours": {"Pd1": "4 Sn at 2.75 Å and 4 Pd at 2.75 Å", "Pd2": "5 Sn (1 at 2.70, 2 at 2.74 and 2 at 2.75 Å), 3 Pd (1 at 2.75 and 2 at 2.87 Å) and 1 Au at 3.17 Å", "Au": "6 Sn (4 at 2.83 and 2 at 3.26 Å), 4 Pd at 3.17 Å and 2 Au at 3.61 Å", "Sn1": "6 Pd (4 at 2.74 and 2 at 2.75 Å) and 2 Au at 2.83 Å", "Sn2": "6 Pd (2 at 2.70 and 4 at 2.75 Å) and 1 Au at 3.26 Å"}, "shortest_distances_of_other_pairs_Å": {"Sn–Sn": 3.61}, "lowest_mixture_of_other_formulas": [{"formula": "PdSn", "space_group": "Pnma", "share_of_atoms": 0.5, "formation_energy_eV_per_atom": -0.503, "structure_is_from": "the Materials Project"}, {"formula": "Pd5Sn3", "space_group": "C2/c", "share_of_atoms": 0.4, "formation_energy_eV_per_atom": -0.523, "structure_is_by_analogy": true}, {"formula": "Au", "share_of_atoms": 0.1}], "energy_above_that_mixture_meV_per_atom": 90}, "structure": {"cell": {"a": 3.613, "b": 8.492, "c": 12.525}, "sites": [["Pd", "2a", 0, 0, 0], ["Pd", "8l", 0, 0.216, 0.1638], ["Au", "2d", 0.5, 0, 0.5], ["Sn", "4h", 0, 0.2562, 0.5], ["Sn", "4j", 0.5, 0, 0.24]], "relaxed_in": "r²SCAN", "before_relaxation": {"source": "a calculated one from the Alexandria database", "space_group": "Immm", "cell": {"a": 3.608, "b": 8.622, "c": 12.686}, "sites": [["Pd", "2a", 0, 0, 0], ["Pd", "8l", 0, 0.2156, 0.1642], ["Au", "2d", 0.5, 0, 0.5], ["Sn", "4h", 0, 0.257, 0.5], ["Sn", "4j", 0.5, 0, 0.2416]]}}, "notes_on_the_results": {"notes": ["No lower state came from starting with parallel spins."]}, "run_times": {"relaxation_and_ground_state": ["The learned potential PET-MAD, first guess at the structure, which DFT may not use (10 atoms): 15 s on 4 vCPUs (Intel Xeon).", "r²SCAN single point, 5 runs (10 atoms): from 16 s (160 k-points, light settings) to 38 s (432 k-points) on 4 vCPUs (Intel Xeon), summing to 2.2 min.", "r²SCAN relaxation, 2 runs (10 atoms): 10 s (432 k-points, 4 steps) and 18 s (225 k-points, 5 steps) on 16 vCPUs.", "r²SCAN single point with band energies (10 atoms, 288 k-points, bands at 193 k-points): 21 s on 16 vCPUs (Intel Xeon).", "r²SCAN single point with density of states (10 atoms, 128 k-points, 1,024-point k-mesh for the density of states): 15 s on 16 vCPUs (Intel Xeon).", "r²SCAN+SOC single point with density of states (10 atoms, 128 k-points, 1,024-point k-mesh for the density of states): 23 s on 16 vCPUs (AMD EPYC).", "Together these used 33 vCPU-minutes."]}}